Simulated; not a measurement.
{"property": "binding energies and charge levels of a defect pair", "host": "α-Al₂O₃", "formula": "Al2O3", "space_group": "R-3c", "defect": "Ti on a site of Al next to Y on a site of Al", "symbol": "Ti_Al–Y_Al", "method": "The defects' values and the gaps are calculated by DFT, and not measured. The main ones are the hybrid HSE06's, with PBE0's and r²SCAN's beside them where those were obtained. The program is the DFT code, a plane-wave PAW code, at 420 eV, with one mean-value k-point in each supercell. In every functional the cell is held at r²SCAN's lattice, and the host's sites and the distances between them are r²SCAN's. At each charge r²SCAN relaxed many starts in the small cell (sites, bonds made or broken, spins and random moves), and the best of those in the main cell. HSE06 then relaxed the best few at the charges that might be stable, with further starts where a carrier might settle on one atom. PBE0, whose gap is wider, relaxed HSE06's lowest states again. Charged cells have Kumagai and Oba's correction (Phys. Rev. B 89, 195205), by our own code, with the static permittivity. Band edges are the perfect crystal's in the same functional, a hybrid's from a coarse mesh plus r²SCAN's change to a fine one, and they aren't shifted to the measured gap. As a check of the size, r²SCAN's lowest structures were relaxed again in the large cell. There is no spin–orbit coupling, dispersion term or vibrational energy. Each run's spin is collinear and fixed. Open shells with no net spin were tried only on dangling bonds in a covalent crystal, or where some moments had turned over by themselves. Holes on separate anions were mostly tried only with parallel spins, so their net spin is undecided.", "known_error": "Against 60 measured levels of pairs, most of them in Si and none a deep one in an oxide, this method's HSE06 missed by 0.09 eV on average and by at most 0.42, so close levels or spins may be in the wrong order, and 14 of the 60 came out metastable or at or beyond a band's edge. Against 18 measured binding energies HSE06 missed by 0.21 eV on average and by at most 0.74, nearly always binding too strongly. Other functionals' values weren't checked against measurements. Levels in wide-gap oxides and nitrides are probably less sure, since they move with the share of exact exchange. The large cell moved about 95% of r²SCAN's levels and bindings by 0.09 eV or less, though it tends to move a layered host's further. Searching 61 defects again, with three times the random moves, found a lower state in HSE06 for 5 of them, by 0.2 to 0.5 eV, and at 7 of 183 stable charges.", "definitions": "The two parts are nearest neighbours of their kinds of site, and an interstitial lies beside its partner or on an atom beside it. A binding energy is the separate parts' energy less the pair's, so it's positive where they attract. At a fixed charge the parts share it in the cheapest way that their counted states allow, which may leave a hole (h⁺) or an electron (e⁻) to the crystal. At a given Fermi level each has its own stable charge, and electrons come and go at that level. A neutral defect is the lowest of its neutral state and its charged ones with their carriers given to the crystal, at the band's edge or self-trapped. Each charge has the lowest sites, shape and spin that were found for it, so a level may join states on unlike sites. Levels are thermodynamic. Stable charges, structures and unlabelled values are HSE06's. A level at or just beyond an edge is of a localised state, and may lie inside the real gap, above all where HSE06's is too narrow. Another functional's values are for the same charges, from its own valence band, and may lie outside its own gap. They're left out where no such state was obtained in it, or its lowest isn't counted. A state isn't counted if a carrier has over 30% of its weight spread on the far half of the atoms, so shallow, hydrogen-like levels are missing, and such a donor or acceptor shows as charged across the gap. Nor is one in which the host breaks down at an extreme charge, by joining its anions with more holes than the parts bring or by further atoms leaving their sites, though most that have a milder charge's shape do count, as do most pairs with v_O at +2. Such states weren't searched in full. A state's energy is its cell's less the perfect cell's, with its electrons exchanged at the valence band's top and no reservoir for its atoms. Its nearest atoms are in Å from its middle. An atom's moment is the spin in its share of the cell, which can be a neighbour's dangling bond's. A small v is a vacancy.", "notes_with_values_in_HSE06_unless_they_name_another_method": [], "band_gap_eV": {"HSE06": 8.11, "PBE0": 8.86, "r2SCAN": 7.14}, "binding_energies": {"at_fixed_charge": [{"reaction": "Ti_Al(+1) + Y_Al(+1) → Ti_Al–Y_Al(+2)", "binding_eV": {"HSE06": -0.09, "PBE0": -0.1, "r2SCAN": -0.14}}, {"reaction": "Ti_Al(+1) + Y_Al(0) → Ti_Al–Y_Al(+1)", "binding_eV": {"HSE06": 0.19, "PBE0": 0.19, "r2SCAN": 0.21, "r2SCAN_in_the_large_cell": 0.23}}, {"reaction": "Ti_Al(0) + Y_Al(0) → Ti_Al–Y_Al(0)", "binding_eV": {"HSE06": 0.08, "PBE0": 0.08, "r2SCAN": 0.09, "r2SCAN_in_the_large_cell": 0.1}}, {"reaction": "Ti_Al(-1) + Y_Al(0) → Ti_Al–Y_Al(-1)", "binding_eV": {"HSE06": 0.29, "PBE0": 0.29, "r2SCAN": 0.35, "r2SCAN_in_the_large_cell": 0.37}}, {"reaction": "Ti_Al(-1) + Y_Al(0) + e⁻ → Ti_Al–Y_Al(-2)", "binding_eV": {"HSE06": 0.41}}], "by_fermi_level_in_HSE06": [{"fermi_level": "the valence band's top", "reaction": "Ti_Al(+1) + Y_Al(+1) → Ti_Al–Y_Al(+2)", "binding_eV": {"HSE06": -0.09}}, {"fermi_level": "mid-gap", "reaction": "Ti_Al(+1) + Y_Al(0) → Ti_Al–Y_Al(+1)", "binding_eV": {"HSE06": 0.19}}, {"fermi_level": "the conduction band's bottom", "reaction": "Ti_Al(-1) + Y_Al(0) + e⁻ → Ti_Al–Y_Al(-2)", "binding_eV": {"HSE06": 0.41}}], "between_neutral_defects_in_HSE06": {"binding_eV": {"HSE06": 0.08}, "with_their_carriers_in_the_crystal": []}, "further_apart_in_r2SCAN": {"charge": 1, "about": "Some pairings beyond nearest neighbours, on the nearest pair's kinds of site, each relaxed once at its spin, with no search. A negative energy means that it's bound more strongly.", "pairings": [{"sites_apart_Å": 3.85, "energy_above_the_nearest_pair_eV": {"r2SCAN": 0.28}}]}}, "stable_charges_in_HSE06": [2, 1, 0, -1, -2], "charge_transition_levels": [{"transition": "(+2/+1)", "above_valence_band_eV": {"HSE06": 0.13, "PBE0": 0.51, "r2SCAN": -0.42}, "below_conduction_band_in_HSE06_eV": 7.98}, {"transition": "(+1/0)", "above_valence_band_eV": {"HSE06": 4.18, "PBE0": 4.56, "r2SCAN": 3.73, "r2SCAN_in_the_large_cell": 3.74}, "below_conduction_band_in_HSE06_eV": 3.93}, {"transition": "(0/-1)", "above_valence_band_eV": {"HSE06": 6.03, "PBE0": 6.42, "r2SCAN": 5.27, "r2SCAN_in_the_large_cell": 5.25}, "below_conduction_band_in_HSE06_eV": 2.08}, {"transition": "(-1/-2)", "above_valence_band_eV": {"HSE06": 7.98, "PBE0": 8.38, "r2SCAN": 7.05, "r2SCAN_in_the_large_cell": 7.04}, "below_conduction_band_in_HSE06_eV": 0.12}], "parts_alone": {"Ti_Al": {"stable_charges_in_HSE06": [1, 0, -1], "charge_transition_levels": [{"transition": "(+1/0)", "above_valence_band_eV": {"HSE06": 4.07, "PBE0": 4.45, "r2SCAN": 3.61, "r2SCAN_in_the_large_cell": 3.61}, "below_conduction_band_in_HSE06_eV": 4.04}, {"transition": "(0/-1)", "above_valence_band_eV": {"HSE06": 6.25, "PBE0": 6.63, "r2SCAN": 5.53, "r2SCAN_in_the_large_cell": 5.52}, "below_conduction_band_in_HSE06_eV": 1.86}]}, "Y_Al": {"stable_charges_in_HSE06": [1, 0], "charge_transition_levels": [{"transition": "(+1/0)", "above_valence_band_eV": {"HSE06": 0.41, "PBE0": 0.79, "r2SCAN": -0.07, "r2SCAN_in_the_large_cell": -0.07}, "below_conduction_band_in_HSE06_eV": 7.7}], "levels_at_or_just_beyond_an_edge_in_HSE06": [{"transition": "(0/-1)", "above_valence_band_eV": {"HSE06": 8.36, "PBE0": 8.76, "r2SCAN": 7.53, "r2SCAN_in_the_large_cell": 7.52}, "below_conduction_band_in_HSE06_eV": -0.26, "below_conduction_band_in_PBE0_eV": 0.1}]}}, "states": [{"method": "HSE06", "charge": 2, "stable_for_fermi_levels_eV": [0.0, 0.13], "net_spin_μB": 1, "structure": "One Ti lies on a 6-fold site of Al, with 6 O at 1.88 to 2.02 Å. One Y lies 0.42 Å from a 6-fold site of Al, with 8 O at 2.05 to 2.99 Å. Those two atoms are 3.04 Å apart. Its largest moments, in μB, are 0.67 on O and 0.15 on O.", "energy_eV": {"HSE06": -5276.854}, "of_which_Kumagai_Oba_correction_eV": 1.048, "nearest_atoms": ["Ti 0.03 -0.04 1.52", "Y -0.03 0.04 -1.52", "O 1.69 -0.13 2.39", "O -0.91 -1.43 2.38", "O -0.73 1.47 2.39", "O 0.76 -1.35 0.22", "O 0.78 1.30 0.23", "O -1.53 -0.01 0.24", "O 1.98 0.07 -1.98", "O -0.87 -1.78 -1.99", "O -1.23 1.71 -2.02", "O -3.25 2.75 -1.75"], "next_state_found": {"method": "HSE06", "higher_by_eV": {"HSE06": 0.18}, "net_spin_μB": 1, "structure": "One Y lies 0.32 Å from a 6-fold site of Al, with 8 O at 2.06 to 3.06 Å. One Ti lies on a 6-fold site of Al, with 6 O at 1.86 to 2.06 Å. Those two atoms are 3.38 Å apart. Its largest moments, in μB, are 0.67 on O and 0.15 on O."}}, {"method": "HSE06", "charge": 1, "stable_for_fermi_levels_eV": [0.13, 4.18], "net_spin_μB": 0, "structure": "One Ti lies on a 6-fold site of Al, with 6 O at 1.89 to 1.99 Å. One Y lies 0.40 Å from a 6-fold site of Al, with 9 O at 2.05 to 3.01 Å. Those two atoms are 3.02 Å apart.", "energy_eV": {"HSE06": -5276.725}, "of_which_Kumagai_Oba_correction_eV": 0.379, "nearest_atoms": ["Ti 0.00 0.00 1.51", "Y 0.00 0.00 -1.51", "O 1.67 -0.10 2.39", "O -0.93 -1.40 2.39", "O -0.75 1.50 2.39", "O 0.75 -1.34 0.24", "O 0.79 1.32 0.24", "O -1.54 0.02 0.24", "O -1.09 1.67 -1.99", "O -0.90 -1.78 -1.99", "O 1.99 0.11 -1.99"], "next_state_found": {"method": "HSE06", "higher_by_eV": {"HSE06": 0.06}, "net_spin_μB": 0, "structure": "One Y lies 0.34 Å from a 6-fold site of Al, with 8 O at 2.05 to 3.07 Å. One Ti lies on a 6-fold site of Al, with 6 O at 1.83 to 2.03 Å. Those two atoms are 3.70 Å apart."}}, {"method": "HSE06", "charge": 0, "stable_for_fermi_levels_eV": [4.18, 6.03], "net_spin_μB": 1, "structure": "One Ti lies on a 6-fold site of Al, with 6 O at 1.89 to 2.08 Å. One Y lies 0.31 Å from a 6-fold site of Al, with 6 O at 2.06 to 2.29 Å. Those two atoms are 3.66 Å apart. Its largest moments, in μB, are 0.88 on Ti.", "energy_eV": {"HSE06": -5272.547}, "of_which_Kumagai_Oba_correction_eV": 0, "nearest_atoms": ["Ti -1.18 0.69 -1.22", "Y 1.18 -0.69 1.22", "O 0.56 0.68 -0.47", "O -2.00 2.28 -0.37", "O -2.25 -0.78 -0.40", "O 2.25 -2.36 1.78", "O -2.69 0.66 -2.62", "O -0.49 2.01 -2.65", "O 2.06 1.08 1.79", "O -0.81 -0.80 1.77", "O -0.43 -0.61 -2.65", "O 0.36 -1.98 -0.49", "O 2.70 -0.75 -0.49"], "next_state_found": {"method": "HSE06", "higher_by_eV": {"HSE06": 0.02}, "net_spin_μB": 1, "structure": "One Ti lies on a 6-fold site of Al, with 6 O at 1.92 to 2.08 Å. One Y lies on a 6-fold site of Al, with 6 O at 2.06 to 2.28 Å. Those two atoms are 2.91 Å apart. Its largest moments, in μB, are 0.85 on Ti."}}, {"method": "HSE06", "charge": -1, "stable_for_fermi_levels_eV": [6.03, 7.98], "net_spin_μB": 2, "structure": "One Ti lies on a 6-fold site of Al, with 6 O at 2.01 to 2.14 Å. One Y lies on a 6-fold site of Al, with 6 O at 2.06 to 2.30 Å. Those two atoms are 2.74 Å apart. Its largest moments, in μB, are 1.56 on Ti and 0.10 on Y.", "energy_eV": {"HSE06": -5266.516}, "of_which_Kumagai_Oba_correction_eV": -0.036, "nearest_atoms": ["Ti 0.02 -1.33 0.35", "Y -0.02 1.33 -0.35", "O 1.84 -1.45 1.19", "O -1.05 -2.82 1.22", "O -0.84 0.23 1.37", "O 0.93 -0.29 -1.21", "O -1.97 1.54 -1.06", "O -1.52 -1.33 -1.09", "O 1.06 3.01 -1.06", "O 0.78 -2.71 -1.10", "O 1.54 1.49 1.26", "O -0.82 2.78 1.25"], "next_state_found": {"method": "HSE06", "higher_by_eV": {"HSE06": 0.19}, "net_spin_μB": 2, "structure": "One Ti lies on a 6-fold site of Al, with 6 O at 1.99 to 2.14 Å. One Y lies 0.31 Å from a 6-fold site of Al, with 6 O at 2.03 to 2.32 Å. Those two atoms are 3.03 Å apart. Its largest moments, in μB, are 1.57 on Ti."}}, {"method": "HSE06", "charge": -2, "stable_for_fermi_levels_eV": [7.98, 8.11], "net_spin_μB": 3, "structure": "One Y lies on a 6-fold site of Al, with 6 O at 2.07 to 2.32 Å and 1 Ti at 2.61 Å. One Ti lies on a 6-fold site of Al, with 6 O at 2.09 to 2.18 Å, 1 Y at 2.61 Å and 1 Al at 2.66 Å. Those two atoms are 2.61 Å apart. Its largest moments, in μB, are 2.04 on Ti, 0.31 on Y and 0.10 on O.", "energy_eV": {"HSE06": -5258.533}, "of_which_Kumagai_Oba_correction_eV": 0.292, "nearest_atoms": ["Y -0.01 1.27 -0.29", "Ti 0.01 -1.27 0.29", "O 0.95 -0.27 -1.29", "O 1.88 -1.45 1.20", "O -0.86 0.26 1.42", "O -1.06 -2.83 1.20", "O -1.96 1.55 -1.07", "O -1.58 -1.37 -1.17", "O 1.07 2.99 -1.07", "O 0.78 -2.72 -1.14", "O 1.56 1.52 1.28", "O -0.83 2.79 1.26"], "next_state_found": {"method": "HSE06", "higher_by_eV": {"HSE06": 0.66}, "net_spin_μB": 1, "structure": "One Ti lies on a 6-fold site of Al, with 6 O at 2.03 to 2.21 Å. One Y lies 0.35 Å from a 6-fold site of Al, with 7 O at 2.05 to 3.04 Å. Those two atoms are 3.13 Å apart. Its largest moments, in μB, are 1.34 on Ti and -0.17 on Y."}}, {"method": "HSE06", "charge": -3, "stable_for_fermi_levels_eV": null, "net_spin_μB": 2, "structure": "One Ti lies on a 6-fold site of Al, with 6 O at 2.07 to 2.24 Å and 2 Al at 2.59 to 2.66 Å. One Y lies 0.32 Å from a 6-fold site of Al, with 6 O at 2.07 to 2.35 Å. Those two atoms are 3.04 Å apart. Of the host's other atoms, these have drawn apart: Al–O from 1.97 to 2.64 Å and Al–O from 1.97 to 2.69 Å. Its largest moments, in μB, are 1.66 on Ti.", "energy_eV": {"HSE06": -5250.098}, "of_which_Kumagai_Oba_correction_eV": 0.838}], "search": {"charges_tried": [-3, -2, -1, 0, 1, 2, 3], "r2SCAN_relaxations_in_the_small_cell": 476, "r2SCAN_relaxations_in_the_main_cell": 38, "HSE06_relaxations": 20}, "host_crystal": {"lattice": "relaxed in r²SCAN", "primitive_cell_Å": ["-4.7587 0.0000 0.0000", "2.3794 -4.1212 0.0000", "-2.3794 1.3737 4.3315"], "atoms_Å": ["Al -4.7587 0.0000 1.9243", "Al 0.0000 -2.7474 2.4072", "Al -2.3794 -1.3737 0.2415", "Al -2.3794 -1.3737 4.0901", "O -3.3008 0.0000 3.2487", "O -1.4579 -2.7474 1.0829", "O -3.1083 -2.8586 3.2487", "O -1.6504 0.1112 1.0829", "O -0.7289 -1.2626 3.2487", "O -4.0298 -1.4849 1.0829"], "static_permittivity_in_r2SCAN_xx_yy_zz": [9.3, 9.3, 11.3], "supercells": {"small": {"atoms": 80, "nearest_image_Å": 9.5}, "main": {"atoms": 190, "nearest_image_Å": 12.7, "matrix": [[-2, -3, -1], [0, 2, -1], [3, 0, -1]], "k_point": [0.23, -0.23, -0.25]}, "large": {"atoms": 380, "nearest_image_Å": 16.1}}}, "run_times": ["search of many r²SCAN relaxations, four at a time, in the small cell, 10 runs (80 atoms): 555 to 1,542 s each on 16 vCPUs (AMD EPYC).", "r²SCAN relaxation, in the main cell, 40 runs: 32 to 285 s each on 8 vCPUs (AMD EPYC, Intel Xeon).", "HSE06 band edges, in the primitive cell (10 atoms): 9 s on 32 vCPUs (AMD EPYC).", "r²SCAN band edges, in the primitive cell, 2 runs (10 atoms): 8 to 29 s each on 32 vCPUs (AMD EPYC).", "HSE06 relaxation, in the main cell, 21 runs: 5 to 31 s each on one H100.", "r²SCAN relaxation, in the large cell: 32 s on 32 vCPUs (AMD EPYC).", "r²SCAN relaxation, in the large cell, 5 runs: 6 to 12 s each on one H100.", "PBE0 relaxation, in the main cell, 6 runs: 5 to 10 s each on one H100.", "PBE0 band edges, in the primitive cell (10 atoms): 10 s on 32 vCPUs (AMD EPYC)."]}